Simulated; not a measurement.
{"formula": "Cs4FeO3", "space_group": "P-1", "property": "band gap and magnetic moments under pressure", "method": {"name": "r²SCAN+U+rVV10 (U = 2.5 eV on Fe), from cells of slightly less and more volume with the shape and atoms relaxed, at 0 K", "program": "dft", "known_error": "In our tests of r²SCAN on nine mostly stiff crystals without moments, the gap's dE/d ln V was on average 1.0 eV from the measured one and its dE/dP 7 meV per GPa, though a soft crystal's error per GPa can be many times that, and those tests say nothing of a magnet's slopes."}, "notes": ["The remaining notes are on the crystal's structure and ground state.", "In our tests on oxides, the gap in r²SCAN with a U missed measured ones by 0.5 eV on average, and was about as often too wide as too narrow.", "r²SCAN+U+rVV10 can choose the wrong magnetic order, or give one to a crystal that really has none."], "structure": {"cell": {"a": 7.01, "b": 7.041, "c": 9.848, "alpha": 80.99, "beta": 71.12, "gamma": 64.21}, "sites": [["Cs", "2i", 0.0193, 0.2579, 0.4069], ["Cs", "2i", 0.207, 0.2025, 0.0099], ["Cs", "2i", 0.2661, 0.6498, 0.1477], ["Cs", "2i", 0.4442, 0.2134, 0.6191], ["Fe", "2i", 0.3136, 0.7965, 0.7638], ["O", "2i", 0.1309, 0.0193, 0.6666], ["O", "2i", 0.2664, 0.551, 0.8271], ["O", "2i", 0.4471, 0.1769, 0.206]], "relaxed_in": "r²SCAN+U+rVV10 (U = 2.5 eV on Fe)", "starting_structure": "a calculated one from the Materials Project"}, "values": {"gap_slope_with_pressure_meV_per_GPa": 164, "gap_slope_with_log_volume_eV": -4.81, "least_direct_gap_slope_with_log_volume_eV": -4.81, "log_moment_slope_with_log_volume": 0.11, "hydrostatic_bulk_modulus_GPa": 29.3}, "ground_state": {"method": "r²SCAN+U+rVV10", "program": "dft", "energy_above_hull_meV_per_atom": 0, "band_gap_eV": 2.03, "magnetic_order": "antiferromagnetic"}, "notes_on_the_results": {"notes": ["With 2% less and more volume (steps of 0.02 in ln V), and the shape and atoms relaxed, in the same magnetic order, the pressure changes by +0.62 and −0.55 GPa, which is a bulk modulus of 29.3 GPa. Each 1% of volume changes a by 0.31%, b by 0.34% and c by 0.43%, and the angles too.", "The r²SCAN+U+rVV10 gap changes by +99 meV when squeezed and by −93 meV when stretched, so dE/d ln V is −4.81 eV and dE/dP is 164.3 meV per GPa.", "The gap stays direct, so the least direct gap has nearly the same slope.", "The integral of the spin density's size, which is 0.53 μB per atom, changes by −0.22% when squeezed and by +0.22% when stretched, so d ln m/d ln V is 0.11."]}, "run_times": {"this_property": ["r²SCAN+U+rVV10 relaxation in a fixed cell, 11 runs (32 atoms, 60 k-points, spin-polarised): from 88 s (1 step) to 4.1 min (5 steps) on 16 vCPUs (AMD EPYC), summing to 31 min.", "r²SCAN+U+rVV10 single point with band energies, 3 runs (32 atoms, 60 k-points, spin-polarised): from 73 s (bands at 29 k-points) to 2.0 min (bands at 65 k-points) on 16 vCPUs (AMD EPYC), summing to 4.5 min.", "Together these used 9.4 vCPU-hours."]}}